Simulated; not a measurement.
{"formula": "Ag4MnCl6F", "space_group": "F-43m", "property": "Bader charges", "method": {"name": "r²SCAN+U+rVV10 (U = 1.7 eV on Mn), with Bader's analysis of the density", "program": "our DFT code", "known_error": "In our tests on over 100 crystals, our DFT code's and VASP's mean charges of an element differed by 0.01 e in the median, and by about 0.3 e at most, in perchlorates, where our DFT code's match a calculation with all the electrons."}, "notes": ["A Bader charge is not an oxidation state: in a salt it's usually smaller, and in an alloy it also counts how the atoms share the space.", "Our own script averages the atoms' charges, and gives any maximum of the density on a bond between two like atoms of a non-metal or metalloid to those atoms.", "Electrons between the atoms, as in an electride, count as an atom's unless the density has a maximum there.", "The remaining notes are on the crystal's structure and ground state.", "r²SCAN+U+rVV10 can choose the wrong magnetic order, or give one to a crystal that really has none."], "caution": "The crystal's structure or ground state is in some doubt; see the notes after the results.", "structure": {"cell": {"a": 10.841}, "sites": [["Ag", "16e", 0.3725, 0.3725, 0.3725], ["Mn", "4a", 0, 0, 0], ["Cl", "24f", 0.2267, 0, 0], ["F", "4c", 0.25, 0.25, 0.25]], "relaxed_in": "r²SCAN+U+rVV10 (U = 1.7 eV on Mn)", "starting_structure": "a calculated one, made by putting other elements into a structure from the Materials Project or the Crystallography Open Database and relaxing it with the learned potential PET-OMat"}, "values": {"mean_charges_e": {"Ag": 0.68, "Mn": 1.53, "Cl": -0.58, "F": -0.76}, "mean_basin_volumes_Å3": {"Ag": 22.4, "Mn": 10.3, "Cl": 28.7, "F": 13.7}}, "ground_state": {"method": "r²SCAN+U+rVV10", "program": "our DFT code", "energy_above_hull_meV_per_atom": 193, "magnetic_order": "ferromagnetic"}, "notes_on_the_results": {"notes": ["The basins leave out 10% of the cell, where the density is under 0.001 electrons per bohr³.", "The remaining notes are on the crystal's structure and ground state.", "The Mn ions lie on a symmetry axis and, by a rough count from the net moment, may have their d level partly filled. Uniform strains that split it led to no clearly lower state, but no run started from a Jahn–Teller distortion that alternates from ion to ion. So r²SCAN+U+rVV10 could have missed a gap that needs such a distortion, or an order of the orbitals or charges.", "The ground state's Fermi level lies about 0.2 eV below a gap of about 2.2 eV, with 1 hole between them for every 12 atoms.", "The crystal comes out as a metal with its U, which suits insulators: a U favours moments, and an order of charges or orbitals that would open a gap can be missed."]}, "run_times": {"this_property": ["Our DFT code, r²SCAN+U+rVV10 single point with Bader charges (12 atoms, 8×8×8 k-mesh, spin-polarised): 52 s on 16 vCPUs (Intel Xeon)."]}}